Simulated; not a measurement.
{"formula": "CsHS2O7", "space_group": "P-1", "property": "lattice thermal conductivity", "of": {"temperature_K": 600}, "method": {"name": "the phonons' Boltzmann equation with three-phonon, four-phonon and isotope scattering, and wave-like tunnelling between branches, on forces from r²SCAN", "program": "The DFT code, phono3py 4.13 and FourPhonon 1.3, with our own scripts for the force constants", "known_error": "In our tests near 300 K, some in PBEsol, crystals that were too anharmonic for this method or had imaginary modes came out at 0.3 to 4 times the measured value."}, "notes": ["The crystal is taken as perfectly ordered, and any mixing of its elements on one kind of site, as in a solid solution, would usually lower the conductivity, and greatly if their masses differ widely.", "Wavevectors q are in the reciprocal axes of the conventional cell.", "The remaining notes are on the crystal's structure and ground state.", "The gap in r²SCAN is typically 20 to 30% too narrow, by our tests."], "caution": "Some of these results are doubtful; see the notes after them.", "structure": {"cell": {"a": 5.422, "b": 7.992, "c": 8.808, "alpha": 93.66, "beta": 103.41, "gamma": 106.1}, "sites": [["Cs", "2i", 0.202, 0.3117, 0.1364], ["H", "2i", 0.1856, 0.8902, 0.3453], ["S", "2i", 0.1506, 0.3056, 0.6175], ["S", "2i", 0.482, 0.1383, 0.8208], ["O", "2i", 0.1001, 0.8534, 0.4339], ["O", "2i", 0.157, 0.4047, 0.7606], ["O", "2i", 0.1847, 0.3893, 0.4831], ["O", "2i", 0.2399, 0.0318, 0.849], ["O", "2i", 0.3524, 0.9589, 0.2282], ["O", "2i", 0.3731, 0.7085, 0.0641], ["O", "2i", 0.3903, 0.2202, 0.6521]], "relaxed_in": "r²SCAN", "starting_structure": "a calculated one from the Materials Project"}, "values": {"conductivity_W_per_m_K": null}, "ground_state": {"method": "r²SCAN", "program": "dft", "energy_above_hull_meV_per_atom": 0, "magnetic_order": "none"}, "notes_on_the_results": {"notes": ["The conductivity isn't settled, since at 600 K the calculated widths of its phonons are on average 44.4% of their frequencies, counting none as over 100%, and we trust this perturbation theory only up to 8%. Without four-phonon scattering, whose calculated rates are unsure once they are so high, the mean width would be 9.3%. The fitted force constants give no imaginary phonon.", "The solution itself came to 1.74 W/(m K), as a mean over directions. That and the figures below may be far off, and count as no values. In our tests, crystals that were too anharmonic mostly came out at 0.4 to 0.9 times their measured conductivities, but CuI at 4 times. The force constants were fitted to the forces in 142 randomly displaced supercells, with Born charges found by perturbation theory with r²SCAN.", "By direction, the solution came to 1.67 W/(m K) along a, 1.31 along b and 2.32 along c, and its principal values are 0.95, 1.58 and 2.70. The lowest lies 41° from a.", "The heat capacity is 2.10 MJ/(m³ K). In displacements as large as classical thermal motion's, the cubic forces are 19% of the harmonic ones. The strongest bonds set that figure, which says little of a loosely held atom. Over all the modes, most of which carry little heat, the phonons' widths are on average 44.4% of their frequencies, and would be 9.3% without four-phonon scattering. Four-phonon collisions make 66% of the scattering of those that carry the heat.", "Half of the heat is carried by phonons below 56 cm⁻¹, and nine tenths below 588, in a spectrum that reaches 2866 and whose widest gap runs from 1432 to 2795. Half is carried by free paths of over 0.32 nm, in modes that hold 2.2% of the heat capacity. Half is carried by phonons that are faster than 1.3 km/s, and half by those that live longer than 0.31 ps. These medians follow whichever modes still carry the heat, so more scattering can raise them. Those figures are of the mean over directions. In the worst one, half of the heat is carried by modes that hold 1.3% of the heat capacity, and the carriers' velocities have a median component that way of 0.96 km/s, and their lifetimes a median of 0.32 ps. In the best, those are 2.3%, 0.79 km/s and 0.26 ps.", "By frequency, in steps of 100 cm⁻¹ from zero, the shares of the heat are 55, 4, 0, 1, 1, 28, 2 and 4%, with 4% above 800. By branch, counted from the lowest at each wavevector, the first 6 carry 10, 20, 10, 3, 3 and 2%, and the other 60 together 52%.", "These are the 8 modes with the largest shares of the heat on this mesh of 315 wavevectors, each with its number of equivalent wavevectors, its frequency, speed and lifetime, and their joint share: branch 2 at q = (0, 1/7, 0), ×2, 10 cm⁻¹, 1.8 km/s, 2.9 ps, 2.5%; branch 40 at q = (0, 0, 1/5), ×2, 558 cm⁻¹, 4.7 km/s, 0.57 ps, 2.2%; branch 3 at q = (1/9, 0, 0), ×2, 22 cm⁻¹, 2.9 km/s, 0.64 ps, 1.7%; branch 3 at q = (0, 1/7, 0), ×2, 18 cm⁻¹, 2.7 km/s, 0.82 ps, 1.6%; branch 2 at q = (0, 0, 1/5), ×2, 11 cm⁻¹, 1.7 km/s, 1.5 ps, 1.6%; branch 2 at q = (1/9, −1/7, 0), ×2, 14 cm⁻¹, 1.7 km/s, 1.6 ps, 1.6%; branch 2 at q = (1/9, 0, 0), ×2, 13 cm⁻¹, 1.7 km/s, 1.6 ps, 1.5%; branch 1 at q = (0, 1/7, 0), ×2, 7 cm⁻¹, 1.4 km/s, 2.4 ps, 1.4%. The modes nearest Γ also stand for the longer waves that the mesh misses, so their shares, and those of the lowest frequencies, depend on the mesh. The four-phonon rates are sampled at random, so the lifetime and share of a mode that is scattered mostly that way can be far off.", "It would be 8% higher without four-phonon scattering, the same with one isotope of each element, and the same by relaxation times. Tunnelling between modes gives 98% of it, or 1.7 W/(m K), which is left out of the shares of the heat above. In grains of 100 nm, whose walls scatter every phonon, it is 1.74 W/(m K), or 100% as much. That includes 1.7 W/(m K) of tunnelling, which was calculated again with the walls' scattering added to the modes' widths. Of the heat in those grains, tunnelling aside, half is carried below 57 cm⁻¹ and nine tenths below 589, and the lowest three branches carry 41%. With tunnelling, the conductivity within such a grain is 1.67 W/(m K) along a, 1.31 along b and 2.32 along c. Tunnelling isn't calculated again for the mean values without four-phonon scattering and with one isotope of each element, but is held at 1.7 W/(m K).", "By the fitted force constants, the lowest optical mode at Γ is 33 cm⁻¹, with 51% of its kinetic energy on Cs, 31% on O and 18% on S; and the lowest mode of the waves that double the cell, at q = (0, 0, 1/2), is 14 cm⁻¹, with 47% of its kinetic energy on Cs, 34% on O and 19% on S. Under 40 cm⁻¹ the fit can be off by tens of cm⁻¹, and can hide a weak instability. A mode can be low because its atoms are heavy, so these shares needn't show which atom is held most loosely.", "At 600 K its phonons are strongly damped. Heat then also shifts their frequencies, which is left out, and can change the value by a third or more. The widths and the four-phonon share may be too high, and the conductivity too low, since the crystal has stiff bonds, with phonons up to 2866 cm⁻¹, and where such bonds swing, as in a molecular ion, this method can overstate four-phonon scattering. Hydrogen's zero-point motion is large, and its effect on the force constants is left out. In our test, r²SCAN gave LiH 1.5 times its measured conductivity, and NaH 3 times a pressed pellet's.", "In its harmonic spectrum, by frozen waves, a mode at Γ or on the zone's boundary is too soft, beside the calculation's noise, to be sure of its frequency or that it's real."]}, "run_times": {"this_property": ["Drawing of randomly displaced supercells: 3 s on 4 vCPUs (AMD EPYC).", "r²SCAN single point, 144 runs: from 6 s (88 atoms, 3 k-points) to 22 s (110 atoms, 6 k-points) on 16 vCPUs, summing to 28 min.", "r²SCAN single point, 2 runs (66 atoms, 3 k-points): 13 to 17 s each on 4 vCPUs (AMD EPYC).", "r²SCAN DFPT permittivity and Born charges with their ground state (22 atoms, 32 k-points, further k-points of its own for the field's response): 25 s on 16 vCPUs (AMD EPYC).", "phono3py and FourPhonon, phonon Boltzmann transport with three-phonon scattering and randomly sampled four-phonon processes, after a fit of force constants to given forces (22 atoms, 315 three-phonon q-points): 23 min on 16 vCPUs (AMD EPYC).", "Together these used 14 vCPU-hours."]}}